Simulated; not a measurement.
{"formula": "FeGeF4", "space_group": "Pmn2_1", "property": "relaxed structure and formation energy", "method": {"name": "r²SCAN+U (U = 2.5 eV on Fe)", "program": "dft", "known_error": "On oxides and halides with a U in our tests, it missed measured formation enthalpies by 0.03 eV per atom and volumes by 1% on average. Its competing phases and elements may have used any of our builds. Put on one zero, their energies agreed within 0.13 meV per atom in nine of ten, but about one magnetic run in fifty ended in another state."}, "notes": ["A learned potential took the relaxation's first steps, and DFT finished it. No distortion of lower symmetry was looked for, except any that an order of spins or orbitals brings, so the crystal may be unstable against one.", "The hull is built from a list of measured and predicted phases of these elements, in the same method. Most of those were relaxed by a learned potential and then loosely by DFT, which in a few left the potential's cell as it was.", "The energies of the metals with a U, and of O₂, F₂ and Cl₂, each have a shift that is fitted to measured formation enthalpies.", "In our tests on fluorides of Cr and Co, the method favoured the metal's higher valence by about 0.2 eV per metal atom, which bears on the energy above the hull.", "A label such as F1 counts that element's sites, in the structure's order.", "The formation energy is relative to Fe's fitted energy, diamond Ge and F₂'s fitted energy.", "In our tests on five chlorides and bromides, the gap in r²SCAN with a U was up to 1.5 eV too narrow. We have tested no fluoride, whose gap may be several eV too narrow.", "r²SCAN+U can choose the wrong magnetic order, or give one to a crystal that really has none."], "caution": "Some of these results are doubtful; see the notes after them.", "values": {"formation_energy_eV_per_atom": -2.256, "energy_above_hull_meV_per_atom": 142, "band_gap_eV": 3.46, "gap_is_direct": false, "least_direct_gap_eV": 3.55, "density_g_per_cm3": 3.92, "volume_Å3_per_atom": 14.45, "magnetic_order": "antiferromagnetic", "kind_of_order_is_decided_in_this_method": true, "net_moment_μB_per_formula_unit": 0.0, "dimensions_of_bonding": 3, "is_polar": true, "nearest_neighbours_Å": {"Fe–F": 1.92, "Ge–F": 1.96}, "neighbours": {"Fe": "6 F (2 at 1.92 to 1.93 and 4 at 2.21 to 2.28 Å, the nearest two 145° apart)", "Ge": "4 F (2 at 1.96, 1 at 2.02 and 1 at 2.17 Å) [GeF₄, with angles of 76, 88, 89 and 177°]", "F1": "1 Fe at 1.92 Å and 1 Ge at 2.17 Å (Fe–F–Ge 136°)", "F2": "1 Fe at 1.93 Å and 1 Ge at 2.02 Å (Fe–F–Ge 174°)", "F3": "1 Ge at 1.96 Å and 2 Fe at 2.21 and 2.28 Å"}, "shortest_distances_of_other_pairs_Å": {"Fe–Ge": 3.35}, "lowest_mixture_of_other_formulas": [{"formula": "FeGeF6", "space_group": "P-1", "share_of_atoms": 0.667, "formation_energy_eV_per_atom": -2.645, "structure_is_from": "Alexandria"}, {"formula": "FeF2", "space_group": "P4_2/mnm", "share_of_atoms": 0.25, "formation_energy_eV_per_atom": -2.537, "structure_is_from": "the Materials Project"}, {"formula": "Ge", "share_of_atoms": 0.083}], "energy_above_that_mixture_meV_per_atom": 142}, "structure": {"cell": {"a": 5.884, "b": 5.479, "c": 5.377}, "sites": [["Fe", "2a", 0, 0.0397, 0], ["Ge", "2a", 0, 0.5914, 0.425], ["F", "2a", 0, 0.3805, 0.0839], ["F", "2a", 0, 0.8063, 0.7304], ["F", "4b", 0.2058, 0.8223, 0.2617]], "relaxed_in": "r²SCAN+U (U = 2.5 eV on Fe)", "before_relaxation": {"source": "a calculated one from the Alexandria database", "space_group": "Pmn2_1", "cell": {"a": 5.832, "b": 5.689, "c": 5.483}, "sites": [["Fe", "2a", 0, 0.0334, 0], ["Ge", "2a", 0, 0.5976, 0.4283], ["F", "2a", 0, 0.36, 0.1109], ["F", "2a", 0, 0.7852, 0.7511], ["F", "4b", 0.2143, 0.8279, 0.2611]]}}, "notes_on_the_results": {"notes": ["Through its 6 F, Fe shares an edge with 1 Ge, and corners with 4 Fe (Fe–F–Fe 127°) and 4 Ge. Through its 4 F, Ge shares an edge with 1 Fe, and corners with 4 Fe.", "Another structure of this formula, one from Alexandria in space group C2/c, lies 18 meV per atom below the crystal. That structure has a formation energy of −2.274 eV per atom and 14.9 Å³ per atom, and is listed with 12 atoms in its primitive cell. On its own mesh of k-points, that structure's gap is 3.2 eV in r²SCAN+U (a full calculation may find another magnetic order, and a gap that differs by about 1 eV).", "Occupations of the d shells' natural orbitals, out of 1 for each spin, with U = 2.5 eV on Fe: Fe, majority 1.00 × 4, 0.99 and minority 0.99, 0.09, 0.05, 0.04, 0.03.", "The electrons with a U may settle in several states, and this is the lowest that a search found in this cell.", "The band gap is indirect, from the zone-boundary point k = (0.5, 0.5, 0.5) to the zone-boundary point k = (0, 0.5, 0). The least direct gap lies at the zone-boundary point k = (0, 0.5, 0). Here k is in the reciprocal axes of the conventional cell."]}, "run_times": {"relaxation_and_ground_state": ["The learned potential PET-OMat, first guess at the structure, which DFT may not use (12 atoms): 12 s on 4 vCPUs (AMD EPYC).", "r²SCAN+U single point, 16 runs: from 9 s (12 atoms, 54 k-points, light settings) to 50 s (12 atoms, 240 k-points, spin-polarised) on 4 vCPUs (AMD EPYC), summing to 5.3 min.", "r²SCAN+U single point, 6 runs (spin-polarised): from 9 s (24 atoms, 32 k-points, light settings) to 21 s (12 atoms, 240 k-points) on 16 vCPUs (AMD EPYC), summing to 71 s.", "r²SCAN+U search for the lowest filling of the orbitals, 2 runs (12 atoms, 3×3×3 k-mesh, spin-polarised, light settings): 17 to 69 s each on 4 vCPUs (AMD EPYC).", "r²SCAN+U relaxation (12 atoms, 54 k-points, spin-polarised, 9 steps): 24 s on 16 vCPUs (AMD EPYC).", "r²SCAN+U single point with band energies, 2 runs (12 atoms, 240 k-points, spin-polarised): 20 s (bands at 20 k-points) and 29 s (bands at 130 k-points) on 16 vCPUs (AMD EPYC).", "Together these used 66 vCPU-minutes."]}}